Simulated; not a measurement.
{"formula": "RbSrPuBr6", "space_group": "P-31c", "property": "magnetic ground state among collinear orders", "method": {"name": "r²SCAN+U (U = 1 eV on Pu)", "program": "dft", "known_error": "Our tests don't give its error for the magnetic order of a compound of Np or Pu, and it can choose the wrong order, or give one to a crystal that really has none."}, "notes": ["The moments are spins alone, and a site's is that within a sphere whose radius is about 0.4 of its atom's shortest bond.", "The values with spin–orbit coupling rest on a further run, with no atom moved and the spins started along c. All the others leave it out. A small change in an actinide's spin doesn't show that the coupling matters little.", "The moments on plutonium are the spins alone, without the orbital moment, which opposes the spin and is usually as large or larger. The real moments on plutonium, and their order, may be quite different, or they may vanish. With five 5f electrons plutonium's real moment is about 1 μB at most, and with six it is zero, so a larger spin here doesn't mean a larger real moment.", "With spin–orbit coupling a gap in r²SCAN+U is usually too narrow, so it needn't be nearer the real one than the gap without."], "caution": "Some of these results are doubtful; see the notes after them.", "values": {"magnetic_order": "ferromagnetic", "kind_of_order_is_decided_in_this_method": false, "net_moment_μB_per_formula_unit": 5.0, "magnetisation_T": 0.15, "site_moments_μB": {"Pu": 4.81}, "with_spin_orbit": {"sizes_of_spin_moments_μB": {"Pu": 4.65}, "net_spin_moment_μB_per_formula_unit": 4.86}, "without_it_on_the_same_k_points": {"sizes_of_spin_moments_μB": {"Pu": 4.81}, "net_spin_moment_μB_per_formula_unit": 5.0}}, "structure": {"cell": {"a": 7.785, "c": 14.358}, "sites": [["Rb", "2b", 0, 0, 0], ["Sr", "2c", "1/3", "2/3", 0.25], ["Pu", "2d", "2/3", "1/3", 0.25], ["Br", "12i", 0.0154, 0.3763, 0.6348]], "relaxed_in": "r²SCAN+U (U = 1 eV on Pu)", "starting_structure": "a calculated one from the Alexandria database"}, "ground_state": {"method": "r²SCAN+U", "program": "dft", "energy_above_hull_meV_per_atom": 19}, "notes_on_the_results": {"notes": ["The magnetic order is undecided, since the lowest states are too close to rank with confidence. One of them has opposed spins and no net moment, and the values are for another. The spins lie 7.8 Å or more apart and hardly couple, so they would be paramagnetic at all but the lowest temperatures.", "This is the lowest state found from nine collinear starts. With the full k-points, and relaxed only where that promised a gain, the best other state, in which the share of Pu–Pu pairs that are opposed is none at 7.78 Å and all at 8.46 Å, lies within 0.1 meV per Pu of it.", "An order of the f orbitals strains the crystal by up to 0.3% and shifts atoms by up to 0.02 Å, which is averaged out in the structure that is given.", "The electrons with a U may settle in several states, and this is the lowest that a search found in this cell. The orbitals with a U have less symmetry than the starting structure, and the atoms were free to follow. A run that starts from free atoms' orbitals, with high parallel spins, ends instead in a metal. That lies 56 meV per atom above the lowest state that a search of the orbitals finds, with both on a starting guess that a learned potential had relaxed and DFT hadn't."]}}